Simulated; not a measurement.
{"formula": "BaCe(CO3)2F", "space_group": "R-3m", "property": "surface energy and band edges", "of": {"face": "(0 1 -1 8)", "termination": "F, with 3 O at 0.79 Å beneath it as cut"}, "method": {"name": "r²SCAN+U (U = 1 eV on Ce) on a slab", "program": "dft"}, "notes": ["The cut isn't flat, but goes round some atoms.", "The cut breaks 6.8 Ba–O (2.82 to 2.96 Å), 6.8 Ce–O (2.49 to 2.64 Å) and 4.6 Ba–F (3.00 Å) bonds per nm², for the two new faces together.", "In the slab, the orbitals that have a U started from the crystal's own filling. The free atoms were slightly shaken. The outer ions' other fillings weren't searched, and one may lie lower.", "The slab is bare and stoichiometric. A learned potential (PET-OMat) chose its cut and starting positions, from which r²SCAN+U relaxed it.", "The remaining notes are on the crystal's structure and ground state.", "In our tests on UO₂, CeO₂ and CeF₃, the gap in r²SCAN+U was about 1 to 3 eV too narrow (against the measured gaps in Chen and Kaltsoyannis, J. Phys. Chem. C 126, 11426, 2022; Lukens et al., Chemical Science, 2023; and Itoh et al., Journal of Luminescence, 2009).", "r²SCAN+U can choose the wrong magnetic order, or give one to a crystal that really has none."], "caution": "Some of these results are doubtful; see the notes after them.", "values": {"surface_energy_J_per_m2": null, "ionisation_energy_eV": null, "electron_affinity_eV": null}, "structure": {"cell": {"a": 5.078, "c": 38.152}, "sites": [["Ba", "3a", 0, 0, 0], ["Ba", "3b", 0, 0, 0.5], ["Ce", "6c", 0, 0, 0.2449], ["C", "6c", 0, 0, 0.1075], ["C", "6c", 0, 0, 0.3734], ["O", "18h", 0.1459, 0.8541, 0.3727], ["O", "18h", 0.1457, 0.8543, 0.1066], ["F", "6c", 0, 0, 0.1837]], "relaxed_in": "r²SCAN+U (U = 1 eV on Ce)", "starting_structure": "a measured one from the Crystallography Open Database", "slab": {"atoms": 88, "thickness_A": 12.9, "surface_cell": {"a": 5.08, "b": 17.3, "gamma": 90.0}}}, "ground_state": {"method": "r²SCAN+U", "program": "dft", "energy_above_hull_meV_per_atom": 2, "magnetic_order": "ferromagnetic", "kind_of_order_is_decided_in_this_method": false}, "notes_on_the_results": {"notes": ["The slab, or the cell that it's set against, may not have kept the crystal's state of spins and orbitals. So its figures are unreliable, and none is given as a value.", "The remaining notes are on the crystal's structure and ground state.", "The magnetic order is undecided, since the lowest states are too close to rank with confidence."], "on_the_method": {"known_error": "None applies, since it gives no value."}}, "run_times": {"this_property": ["The learned potential PET-OMat, first guess at the structure, which DFT may not use (22 atoms): 12 s on 4 vCPUs (AMD EPYC).", "The learned potential PET-OMat, screening and relaxations of candidate slabs, 4 runs: from 2.2 min (at most 96 atoms, 1 face) to 9.8 min (at most 96 atoms, 9 faces) on 16 vCPUs (AMD EPYC), summing to 23 min.", "r²SCAN+U relaxation in a fixed cell, with its SCF unconverged, 4 runs (spin-polarised): from 24 min (66 atoms, 8 k-points, cell with vacuum) to 30 min (88 atoms, 4 k-points, cell with vacuum) on 16 vCPUs (Intel Xeon), summing to 1.7 h.", "r²SCAN+U relaxation in a fixed cell, with its SCF unconverged, 2 runs (110 atoms, 8 k-points, spin-polarised, cell with vacuum, 6 steps): 95 min to 3.3 h each on 32 vCPUs (Intel Xeon).", "r²SCAN+U relaxation in a fixed cell, 4 runs (spin-polarised): from 25 min (44 atoms, 24 k-points, 6 steps) to 2.0 h (88 atoms, 4 k-points, cell with vacuum, 13 steps) on 32 vCPUs, summing to 5.6 h.", "r²SCAN+U relaxation in a fixed cell, 6 runs (spin-polarised): from 5.9 min (22 atoms, 56 k-points, 5 steps) to 45 min (88 atoms, 8 k-points, cell with vacuum, 7 steps) on 16 vCPUs (Intel Xeon), summing to 2.1 h.", "r²SCAN+U single point, 2 runs (22 atoms, spin-polarised): 94 s (64 k-points) and 1.7 min (56 k-points) on 4 vCPUs (Intel Xeon).", "r²SCAN+U single point, 10 runs (spin-polarised): from 63 s (44 atoms, 24 k-points) to 11 min (88 atoms, 12 k-points, cell with vacuum) on 16 vCPUs (Intel Xeon), summing to 54 min.", "r²SCAN+U single point with band energies (88 atoms, 12 k-points, bands at 29 k-points, spin-polarised, cell with vacuum): 30 min on 32 vCPUs (Intel Xeon).", "r²SCAN+U single point with band energies (22 atoms, 32 k-points, bands at 1 k-point, spin-polarised): 32 s on 4 vCPUs (Intel Xeon).", "HSE06 single point with band energies (22 atoms, 32 k-points, bands at 1 k-point, spin-polarised): 2.9 min on 16 vCPUs (AMD EPYC).", "HSE06 single point (44 atoms, 6 k-points, spin-polarised, cell with vacuum): 94 min on 16 vCPUs (Intel Xeon).", "r²SCAN+U relaxation in a fixed cell, out of memory (110 atoms, 8 k-points, spin-polarised, cell with vacuum): 12 s on 32 vCPUs (Intel Xeon).", "Together these used 459 vCPU-hours.", "These runs were for 5 cuts of its faces together."]}}